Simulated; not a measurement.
{"series": "HCl* → Cl* + H* on tetragonal WSi₂(112)", "what_changes": "the layer that covers the face", "about": "These values are gathered from the members' own records, and the series may have further members that aren't given here. A pair of members is compared in the methods that have both. The methods disagree on it if two put it in opposite orders, each by more than any stated margin, and it's otherwise too close to tell if one is within that margin. Signs are counted likewise. A percentage is null where the mean size is within the margin. Agreement between methods doesn't show that they're right.", "quantities": [{"quantity": "the top above the free molecule, in eV", "methods_and_checks": ["Plane-wave PAW DFT. rev-vdW-DF2 made the structures and vibrations, from starts that learned potentials proposed, and r²SCAN+rVV10, optB88-vdW and RPBE are single points on those structures. optB88-vdW is close kin to rev-vdW-DF2, so their agreement shows little. RPBE has no dispersion, so it binds large fragments too weakly, to the slab and to each other. A star marks what is adsorbed. Energies are electronic, with no zero-point energy unless they say so. PET-MAD ran with D3 dispersion. A covered cell keeps its whole layer, and no barrier to getting through that is counted. Against 15 barriers of small molecules on Ru, Rh, Ir and NiAl, derived from measurements (three are those of functionals that match molecular beams, one of them RPBE), the mean absolute error was 0.41 eV (46% of the mean size) in rev-vdW-DF2, 0.50 (55%) in r²SCAN+rVV10, 0.35 (39%) in optB88-vdW and 0.16 (18%) in RPBE. On average rev-vdW-DF2 put the 7 from the gas 0.56 eV (77%) too low, the 5 splittings on the surface 0.29 eV (31%) too low and the 3 recombinations 0.28 eV (22%) too high. In rev-vdW-DF2, 29 differences between them of over 0.2 eV (0.87 on average) were 58% off, and 86% had the right sign. So rev-vdW-DF2 missed our pass mark (0.2 eV and 25%, with differences under 50% off and 85% right in sign). RPBE met it. Trends between faces are barely tested. No measured case had a halogen, a precursor or a large ligand, or was on Mo or a silicide. That check is of clean faces. Among spectators only two values were checked, water's binding among O on Ru and CO's barrier to burning among O on Rh (with 0.44 of a layer, against the measured 0.5), and the mean absolute error was 0.18 eV (20% of the mean size) in rev-vdW-DF2, 0.33 (37%) in r²SCAN+rVV10, 0.18 (21%) in optB88-vdW and 0.27 (30%) in RPBE. These are too few for a pass."], "members": [{"member": "none", "rev-vdW-DF2": -0.06, "r²SCAN+rVV10": -0.07, "optB88-vdW": -0.05, "RPBE": 0.29}, {"member": "N*, 9 in the cell, or 7.2 a nm²", "note": "Its own record lists doubts.", "rev-vdW-DF2": -0.2, "r²SCAN+rVV10": -0.15, "optB88-vdW": -0.24, "RPBE": 0.25}, {"member": "Cl*, 10 in the cell, or 8.0 a nm²", "note": "Its own record lists doubts. ", "r²SCAN+rVV10": 0.36, "RPBE": 1.02}, {"member": "F*, 15 in the cell, or 12.1 a nm²", "note": "The saddle's mode hardly changes the reacting Cl–H distance, so it's mainly another motion, such as a turn, a slide or an approach to the slab. Its own record lists doubts. ", "rev-vdW-DF2": 0.64, "r²SCAN+rVV10": 0.66, "optB88-vdW": 0.47, "RPBE": 1.32}]}]}